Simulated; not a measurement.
{"title": "Selective deposition: a molecule's loss from a full layer of MeSH [methanethiol] on bare Mo(110), by H₂ [hydrogen]", "notation": "A star marks what is bound to the surface. Where an atom or a bond is called the face's, it may be the layer's.", "scope": "Only a few sorts of loss were searched, and “the by-product” is whatever leaves the layer. The co-reactant has to react within the layer. Any that splits elsewhere on the metal and diffuses in is left out. No other isomer of what leaves was searched.", "series": [{"series": "Selective deposition: a molecule's loss from a layer of MeSH [methanethiol] on each surface, by H₂ [hydrogen]", "what_changes": "the surface"}, {"series": "Selective deposition: a molecule's loss from a layer of each inhibitor on bare Mo(110), by H₂ [hydrogen]", "what_changes": "the inhibitor"}, {"series": "Selective deposition: a molecule's loss from a layer of MeSH [methanethiol] on bare Mo(110), by each co-reactant", "what_changes": "the co-reactant"}], "method": {"slab": "The slab was cut from the bulk crystal, with 4 atomic layers. The lowest 2 are held at the bulk's places. Its pattern was then repeated in a wider cell. It carries a layer of CH₃S from MeSH, held by S–Mo bonds (MeSH → CH₃S* + ½ H₂), with 12 in the cell, or 7.8 per nm². Learned potentials proposed that packing, and it's full by our own criterion. For each sort of loss up to three molecules were tried, from the half that the potential finds better held (or the nearest pairs, for a disulfide), and the easiest is given. A weaker one may go sooner, and the last ones later. For this record DFT relaxed all but the 44 held atoms of the slab's 148 (Mo₈₈C₁₂H₃₆S₁₂), in a periodic cell of 12.96 by 13.34 Å at 117° (1.54 nm²) that is 27.5 Å high.", "dft": "Plane-wave PAW DFT, with a cutoff of 510 eV (around which the plane waves fade out), a 2×2 mesh of k-points shifted from Γ by 0.5 and 0.5 of a step, Gaussian smearing of 0.2 eV and a dipole correction. Each gas is one molecule in a box, at the same cutoff. Structures were converged on r²SCAN+rVV10's own forces, to 0.03 eV/Å unless a doubt says otherwise, by our optimiser, in which a learned potential only chooses the next point. Each energy is then a single point with a search for lower electronic states, magnetic ones included. The values in optB88-vdW, rev-vdW-DF2 and RPBE are such single points on r²SCAN+rVV10's structures, and not those methods' own minima or saddles. RPBE has no dispersion term, so can put a state that dispersion binds, as it does a large adsorbed molecule, far too high.", "search_for_poses": "The bound state is the lowest unreacted one that the searches for reactions met, so only places near the reacting sites were tried.", "search_for_reactions": "The sorts of reaction were chosen by rule, from the molecule's groups and the face's sites. Each was searched with the potential PET-MAD (PET-MAD-S 1.6, learned from r²SCAN without spin), with D3(BJ) added, from many docked starts at a few sites of each kind, by climbing from half-made bonds and by driving them. DFT followed the likeliest paths of the likeliest sorts, going by their tops and by how firmly their products are held. A product is its own path's, and a lower one may lie at another site. A saddle has a negative curvature in DFT, and was followed down on both sides. No barrier was searched for between the gas, the bound state and a path's own start. A lower path, or another reaction altogether, may exist.", "warnings": "The optimiser's points go through the program's interface for dynamics, which can warn of a trajectory's energy whenever the search jumps to an unrelated structure. A real change of electronic state at a given structure shows against its single point, and is then listed as a doubt.", "states": "All of these are r²SCAN+rVV10's, unless a key names another method. An atom's number is its place in the cell, and a bonded neighbour is any atom within about 1.3 times the sum of the covalent radii, which at a saddle can be a mere contact. Energies count from the surface before the step, with any arriving gas far away. An imaginary wavenumber is from DFT's curvature along a direction that the optimiser's model gave, so its size is a lower limit. Where a molecule has no bound empty level, its LUMO is a state of its box. The dipole is the whole cell's, and is positive where its positive end is on top. Lists of vibrations hold the other atoms still, and so can give a smaller imaginary one. Positions are those of the molecule and the atoms that hold it, with the vacuum along +z."}, "known_errors": ["This method's transition states missed our check against measurements: r²SCAN+rVV10 put 18 of 19, mostly of small molecules on silicon and metals, lower against the gas than experiments do, and was off by 0.38 eV on average (76% of their mean size, or 3.7 decades in a rate at 250 °C), and rev-vdW-DF2 by 0.30 eV (59%). A second check judged r²SCAN+rVV10's mean errors by pass marks that we fixed beforehand. Its measurements are mostly of small molecules, and its desorptions mostly of weakly bound ones, near 200 K. The 55 free-energy barriers to desorption from metals were 22% off, mostly too high, which passes, but is no better than guessing one value for all (rev-vdW-DF2 was 30% off, mostly too low, and misses). Without Au and Ag r²SCAN+rVV10's error is 32%, which would miss. The 31 on bare oxides and graphite were 18% off, which passes (rev-vdW-DF2 was 29% off, and misses). The 20 prefactors of desorption were 1.5 decades off, mostly too high, which only just passes, but is no better than guessing one value for all. The 16 free-energy barriers to a first reaction on metals were 26% off, mostly too low, which misses (rev-vdW-DF2 was 26% off, mostly too low, and misses). The 14 free-energy barriers to a layer's decomposition on metals were 51% off, mostly too high, which misses, and is no better than guessing one value for all (rev-vdW-DF2 was 50% off, and misses). The worst was four times too high, in a perfect layer that left its fragments no free site, and 3 more layers gave no value. The 10 chances that a precursor reacts at a collision were 4.2 decades off, too high in 8, which misses, and is no better than guessing one value for all (rev-vdW-DF2 was 4.0 decades off, too high in 8, and misses). About half of those references are our estimates from the dose that saturates a face, whereas the calculation is for its best site. The 12 chances that H₂ or CH₄ reacts at a collision with a metal were 1.6 decades off, too high in 12, which passes (rev-vdW-DF2 was 1.0 decades off, too high in 10, and passes). The 43 full layers' densities were 27% off, which misses. On metals the outcome was right for 42 of 43 molecules that react on heating, and 18 of 27 that leave whole, which misses. Another 5 of its slowest cases hadn't ended. No rate was checked for a precursor of Mo, Ru or Hf, on a native oxide, or for any precursor on a layer.", "Outside the rates, energies are electronic ones, extrapolated to no smearing, with no zero-point, thermal or entropy terms and no spin–orbit coupling. They hold for this slab and coverage, and the slab's size wasn't varied for this case.", "The layer is one small, perfect patch, and its neighbours' rearranging adds noise to every energy. A molecule beside a gap, a step or an earlier loss may go much sooner. One that has made further bonds to the face or to its neighbours, which this layer leaves out, may go much later.", "These are calculated steps on ideal slabs, and no forecast of whether or where a film grows, even where the methods agree. A rule that we built on such steps called 22 of 50 published cases of selective deposition rightly (44%), where always saying “no selectivity” gets 25."], "doubts": ["Some of these results are doubtful; see the notes after them."], "binding": {"value": {"quantity": "adsorption energy, which is negative where it binds. With its sign turned it's the barrier to desorption, if none lies in the way of adsorption", "eV": {"r²SCAN+rVV10": -0.04, "optB88-vdW": -0.07, "rev-vdW-DF2": -0.05, "RPBE": 0.02}, "agreement": "The slab's 3 methods with dispersion agree on the sign, and span 0.03 eV, about a value near zero."}, "held_by": "no bond or hydrogen bond, going by distances", "shortest_distances_Å": {"its H to the face's H": 2.61}, "states": {"the surface alone": {"bonded_neighbours_Å": {"H92": "C89 1.09", "H103": "C99 1.09"}, "bader_charges_e": {"H92": 0.01, "H103": 0.03}, "work_function_eV": 2.42, "dipole_e_Å": 2.05}, "the free molecule": {"bonded_neighbours_Å": {"H149": "H150 0.74"}, "bader_charges_e": {"H149": 0.0}, "homo_lumo_gap_eV": {"r²SCAN+rVV10": 10.91}}, "the bound molecule": {"bonded_neighbours_Å": {"H92": "C89 1.09", "H103": "C99 1.09", "H149": "H150 0.74"}, "bader_charges_e": {"H92": 0.01, "H103": 0.03, "H149": 0.0, "sum over the atoms from the gas": 0.0}, "work_function_eV": 2.41, "dipole_e_Å": 2.05}}, "vibrations": {"method": "r²SCAN+rVV10, harmonic, with imaginary wavenumbers written as negative", "moving_atoms": "H2", "zero_point_energy_less_the_reactants_eV": 0.02, "wavenumbers_per_cm": [4402, 134, 118, 95, 57, -84]}, "positions_Å": "C89 1.45 3.67 16.02; H92 1.50 2.60 16.19; C99 4.14 1.93 16.19; H103 3.25 1.58 16.72; H149 1.23 1.35 18.46; H150 1.48 0.80 18.89"}, "reactions": [{"sort": "the group's replacement by the co-reactant", "equation": "CH₃S* + H₂ → MeSH + H*", "reacting_bonds": {"where_the_path's_search_began": "at a Mo atom bonded to ten Mo and one S, for the third molecule that was tried", "bonds_to_form": ["H150–S145"], "bonds_to_break": ["H149–H150"], "pairs_that_the_search_drew_together": ["H149–Mo82"], "bonds_free_to_break_or_stay": ["S145–Mo81", "S145–Mo82"]}, "outcome": "Two saddles were found on the path. The product has a lower form, which a learned potential found and DFT relaxed, and the way to it wasn't calculated.", "values": [{"quantity": "barrier, from the bound molecule to the highest saddle", "eV": {"r²SCAN+rVV10": 0.99, "optB88-vdW": 1.1, "rev-vdW-DF2": 1.03, "RPBE": 1.44}, "agreement": "The slab's 3 methods with dispersion span 0.11 eV, or 11% of r²SCAN+rVV10's value."}, {"quantity": "energy of the highest saddle, from the reactants apart", "eV": {"r²SCAN+rVV10": 0.95, "optB88-vdW": 1.04, "rev-vdW-DF2": 0.98, "RPBE": 1.46}, "agreement": "The slab's 3 methods with dispersion agree on the sign, and span 0.09 eV, or 9% of r²SCAN+rVV10's value. RPBE, without dispersion, has the same sign as r²SCAN+rVV10."}, {"quantity": "reaction energy with all the products on the surface, from the reactants apart", "eV": {"r²SCAN+rVV10": 0.83, "optB88-vdW": 0.82, "rev-vdW-DF2": 0.84, "RPBE": 1.26}, "agreement": "The slab's 3 methods with dispersion agree on the sign, and span 0.02 eV, or 2% of r²SCAN+rVV10's value. RPBE, without dispersion, has the same sign as r²SCAN+rVV10."}, {"quantity": "reaction energy with the by-product in the gas, from the reactants apart", "eV": {"r²SCAN+rVV10": 1.38, "optB88-vdW": 1.24, "rev-vdW-DF2": 1.26, "RPBE": 0.17}, "agreement": "The slab's 3 methods with dispersion agree on the sign, and span 0.14 eV, or 10% of r²SCAN+rVV10's value. RPBE, without dispersion, has the same sign as r²SCAN+rVV10."}, {"quantity": "the same, with the product in its settled form", "eV": {"r²SCAN+rVV10": 0.88, "optB88-vdW": 0.75, "rev-vdW-DF2": 0.77, "RPBE": -0.41}, "agreement": "The slab's 3 methods with dispersion agree on the sign, and span 0.13 eV, or 15% of r²SCAN+rVV10's value. RPBE, without dispersion, has the opposite sign to r²SCAN+rVV10."}, {"quantity": "desorption energy of the by-product, which includes the surface's relaxation afterwards, with no barrier searched for", "eV": {"r²SCAN+rVV10": 0.55, "optB88-vdW": 0.42, "rev-vdW-DF2": 0.42, "RPBE": -1.1}, "agreement": "The slab's 3 methods with dispersion agree on the sign, and span 0.13 eV, or 24% of r²SCAN+rVV10's value. RPBE, without dispersion, has the opposite sign to r²SCAN+rVV10."}], "notes": ["Where two minima follow each other on the path, the saddle between them wasn't located. They can differ in conformation or in bonding."], "states": [{"state": "the path's start", "is": "a minimum", "energy_eV": 0.2, "lengths_Å": {"H150–S145": 3.43, "H149–H150": 0.75, "H149–Mo82": 3.6, "S145–Mo81": 2.43, "S145–Mo82": 2.44}, "other_bonds_since_the_reactants": "Mo86–S145 formed"}, {"state": "saddle 1", "is": "a saddle", "energy_eV": 0.83, "lengths_Å": {"H150–S145": 2.35, "H149–H150": 0.77, "H149–Mo82": 2.35, "S145–Mo81": 2.46, "S145–Mo82": 2.52}, "angles_deg": {"H149–H150–S145": 147, "Mo81–S145–H150": 107, "Mo82–S145–H150": 54}, "imaginary_wavenumber_per_cm": 416, "bonded_neighbours_Å": {"Mo81": "S145 2.46, S100 2.54, 10 Mo at 2.72 to 3.22", "Mo82": "S145 2.52, S125 2.65, 10 Mo at 2.70 to 3.34", "S145": "C144 1.86, Mo81 2.46, Mo82 2.52, Mo86 2.95", "H149": "H150 0.77", "H150": "H149 0.77"}, "bader_charges_e": {"Mo81": 0.36, "Mo82": 0.42, "S145": -0.52, "H149": 0.0, "H150": -0.06}, "work_function_eV": 2.52, "dipole_e_Å": 1.96}, {"state": "intermediate 1", "is": "a minimum", "energy_eV": 0.48, "lengths_Å": {"H150–S145": 2.4, "H149–H150": 1.33, "H149–Mo82": 1.83, "S145–Mo81": 2.49, "S145–Mo82": 2.45}, "other_bonds_since_the_reactants": "Mo77–H149, Mo78–H149, Mo82–S125 and Mo82–H150 formed"}, {"state": "intermediate 2", "is": "a minimum", "energy_eV": 0.45, "lengths_Å": {"H150–S145": 2.41, "H149–H150": 1.33, "H149–Mo82": 1.84, "S145–Mo81": 2.48, "S145–Mo82": 2.45}, "other_bonds_since_the_reactants": "Mo77–H149, Mo78–H149, Mo82–S125 and Mo82–H150 formed, and Mo78–S95 and Mo83–S140 parted"}, {"state": "saddle 2", "is": "a saddle", "energy_eV": 0.95, "lengths_Å": {"H150–S145": 1.53, "H149–H150": 2.03, "H149–Mo82": 1.87, "S145–Mo81": 2.5, "S145–Mo82": 2.66}, "angles_deg": {"H149–H150–S145": 120, "Mo81–S145–H150": 105, "Mo82–S145–H150": 41}, "imaginary_wavenumber_per_cm": 222, "bonded_neighbours_Å": {"Mo81": "S145 2.50, S100 2.74, 10 Mo at 2.67 to 3.24", "Mo82": "H150 1.82, H149 1.87, S125 2.61, S145 2.66, 10 Mo at 2.71 to 3.23", "S145": "H150 1.53, C144 1.85, Mo81 2.50, Mo82 2.66", "H149": "Mo82 1.87, Mo77 1.95, Mo78 1.99", "H150": "S145 1.53, Mo82 1.82"}, "bader_charges_e": {"Mo81": 0.29, "Mo82": 0.41, "S145": -0.28, "H149": -0.43, "H150": -0.04}, "work_function_eV": 2.59, "dipole_e_Å": 1.9, "other_bonds_since_the_reactants": "Mo75–S100, Mo77–H149, Mo78–H149 and Mo82–S125 formed, and Mo78–S95 and Mo83–S140 parted"}, {"state": "the path's end", "is": "a minimum", "energy_eV": 0.83, "lengths_Å": {"H150–S145": 1.35, "H149–H150": 3.52, "H149–Mo82": 1.89, "S145–Mo81": 2.55, "S145–Mo82": 3.37}, "bonded_neighbours_Å": {"Mo81": "S145 2.55, S100 2.89, 10 Mo at 2.69 to 3.20", "Mo82": "H149 1.89, S125 2.50, 10 Mo at 2.68 to 3.17", "S145": "H150 1.35, C144 1.83, Mo81 2.55", "H149": "Mo82 1.89, Mo77 1.90, Mo78 2.02", "H150": "S145 1.35"}, "bader_charges_e": {"Mo81": 0.22, "Mo82": 0.34, "S145": -0.06, "H149": -0.45, "H150": -0.01}, "work_function_eV": 2.57, "dipole_e_Å": 1.92, "other_bonds_since_the_reactants": "Mo75–S100, Mo77–H149, Mo78–H149 and Mo82–S125 formed, and Mo67–S125, Mo78–S95 and Mo83–S140 parted"}, {"state": "the surface after the step", "is": "a minimum", "lengths_Å": {"H149–Mo82": 1.9}, "bonded_neighbours_Å": {"Mo81": "S100 2.40, 10 Mo at 2.62 to 3.14", "Mo82": "H149 1.90, S125 2.47, 10 Mo at 2.64 to 3.18", "H149": "Mo77 1.88, Mo82 1.90, Mo78 2.13"}, "bader_charges_e": {"Mo81": 0.2, "Mo82": 0.31, "H149": -0.45}, "work_function_eV": 2.65, "dipole_e_Å": 1.86, "other_bonds_since_the_reactants": "Mo77–H149, Mo78–H149 and Mo82–S125 formed, and Mo67–S125, Mo78–S95 and Mo83–S140 parted"}, {"state": "the leaving gas", "is": "a molecule of CH₄S", "lengths_Å": {"H150–S145": 1.34}, "bonded_neighbours_Å": {"S145": "H150 1.34, C144 1.81", "H150": "S145 1.34"}, "bader_charges_e": {"S145": 0.02, "H150": -0.05}, "homo_lumo_gap_eV": {"r²SCAN+rVV10": 5.39}}, {"state": "the settled product", "bonded_neighbours_Å": {"Mo81": "H149 1.89, S100 2.41, 10 Mo at 2.66 to 3.15", "Mo82": "H149 2.04, S125 2.47, 10 Mo at 2.65 to 3.14", "H149": "Mo81 1.89, Mo86 2.02, Mo82 2.04"}, "bader_charges_e": {"Mo81": 0.35, "Mo82": 0.31, "H149": -0.47}, "work_function_eV": 2.6, "dipole_e_Å": 1.89}], "vibrations_at_its_top": {"method": "r²SCAN+rVV10, harmonic, with imaginary wavenumbers written as negative", "moving_atoms": "CH5MoS", "zero_point_energy_less_the_reactants_eV": 0.1, "wavenumbers_per_cm": [3130, 3116, 3012, 1540, 1455, 1438, 1318, 1301, 1072, 1052, 955, 934, 885, 609, 376, 266, 240, 202, 182, 177, 167, 146, 115, -213]}, "positions_Å": {"saddle 2": "Mo77 4.96 -1.64 12.57; Mo78 4.55 -4.33 12.65; Mo81 2.73 0.58 12.72; Mo82 2.20 -2.13 12.79; C144 3.54 -0.80 16.01; S145 2.10 -0.49 14.88; H146 3.31 -0.34 16.97; H147 3.67 -1.87 16.12; H148 4.44 -0.36 15.57; H149 3.76 -2.77 13.60; H150 2.17 -2.00 14.61", "the surface after the step": "Mo77 4.90 -1.65 12.60; Mo78 4.55 -4.34 12.65; Mo81 2.62 0.48 12.59; Mo82 2.26 -2.13 12.63; H149 3.75 -2.66 13.68"}}], "rates": {"about": "Rates are by transition-state theory, from each named method's energies on r²SCAN+rVV10's structures, with a value for each temperature. The spread is the range of the methods' logarithms. rev-vdW-DF2 and optB88-vdW are close kin, so their agreement shows little. Gases are ideal, with their translation, rigid rotation, symmetry number and spin. Calculated vibrations are r²SCAN+rVV10's harmonic ones, of the whole molecule and of the surface's light atoms that it engages. A small imaginary one counts as real, and any under 50 cm⁻¹ is raised to that. Every site is taken to cover 0.2 nm², to match the calculated one, to ignore its neighbours and to trap each molecule that strikes it while it's empty. Desorption follows from that by detailed balance. “At once” marks a constant over kT/h, about 10¹³ s⁻¹, where this theory fails and no spread is given. A reaction's rate is how fast an unreacted site is converted for good, if that were its only reaction. A layer's group that leaves as a molecule counts as lost only once it's in the gas. The rate includes the wait for a molecule, so it can't exceed the collisions, and methods that all reach that limit may still differ on the barrier. Tunnelling, other conformers and a weakly bound molecule's free gliding are left out, so the spread isn't the whole error. These are single steps on an ideal face, and not rates of growth.", "celsius": [150, 250, 350, 450], "gas_pressure_Pa": 10, "log10_collisions_with_a_site_per_second": [5.3, 5.2, 5.2, 5.1], "the_whole_molecule": {"vibrations": "calculated", "entropy_of_adsorption_J_per_mol_K_at_250_C_and_1_bar": -49, "desorption": {"log10_prefactor_per_second_at_250_C": 11.5, "log10_rate_constant_per_second": {"r²SCAN+rVV10": [12.1, 12.0, 11.9, 11.8], "rev-vdW-DF2": [12.0, 11.9, 11.8, 11.8], "optB88-vdW": [11.8, 11.8, 11.7, 11.7], "spread": [0.3, 0.2, 0.2, 0.1]}}, "log10_share_of_sites_taken_if_it_did_not_react": {"r²SCAN+rVV10": [-6.8, -6.8, -6.7, -6.7], "rev-vdW-DF2": [-6.7, -6.7, -6.7, -6.6], "optB88-vdW": [-6.5, -6.5, -6.5, -6.5], "spread": [0.3, 0.3, 0.2, 0.2]}}, "reactions": [{"equation": "CH₃S* + H₂ → MeSH + H*", "vibrations": "calculated", "over_its_transition_state_from_the_bound_molecule": {"log10_prefactor_per_second_at_250_C": 8.7, "arrhenius_activation_energy_eV_at_250_C": {"r²SCAN+rVV10": 0.94, "rev-vdW-DF2": 0.98, "optB88-vdW": 1.05}, "log10_rate_constant_per_second": {"r²SCAN+rVV10": [-2.6, -0.4, 1.0, 2.1], "rev-vdW-DF2": [-3.0, -0.8, 0.7, 1.8], "optB88-vdW": [-3.9, -1.5, 0.1, 1.3], "spread": [1.3, 1.1, 0.9, 0.8]}}, "log10_reverse_rate_constant_per_second": {"r²SCAN+rVV10": [11.8, 11.9, 12.0, 12.1], "rev-vdW-DF2": [11.6, 11.8, 11.9, 12.0], "optB88-vdW": [10.7, 11.0, 11.3, 11.4], "spread": [1.1, 0.9, 0.7, 0.7]}, "desorption_of_its_by_product": {"log10_rate_constant_per_second": {"r²SCAN+rVV10": [12.4, "at once", "at once", "at once"], "rev-vdW-DF2": ["at once", "at once", "at once", "at once"], "optB88-vdW": ["at once", "at once", "at once", "at once"]}}, "log10_chance_that_a_colliding_molecule_reacts_before_it_leaves": {"r²SCAN+rVV10": [-14.8, -12.4, -10.9, -9.8], "rev-vdW-DF2": [-15.0, -12.7, -11.1, -10.0], "optB88-vdW": [-15.7, -13.2, -11.6, -10.4], "spread": [0.9, 0.8, 0.7, 0.6]}, "log10_rate_per_site_per_second": {"r²SCAN+rVV10": [-9.5, -7.2, -5.7, -4.6], "rev-vdW-DF2": [-9.7, -7.5, -5.9, -4.8], "optB88-vdW": [-10.4, -8.0, -6.4, -5.2], "spread": [0.9, 0.8, 0.7, 0.6]}}]}, "notes_on_the_results": {"doubts": ["The layer is crowded, in that its weakest molecule gains 1.2 eV less than a lone one in r²SCAN+rVV10. Any one molecule's loss can relieve that, so a fast loss may only thin the layer."]}, "run_times": ["r²SCAN+rVV10 relaxation, with the learned potential PET-MAD choosing the steps, 7 runs (144 to 150 atoms): 222 to 1,226 s each on 16 vCPUs (AMD EPYC, Intel Xeon).", "r²SCAN+rVV10 single point, with a search for lower electronic states, 13 runs (144 to 150 atoms): 901 to 5,013 s each on 16 vCPUs (AMD EPYC, Intel Xeon).", "r²SCAN+rVV10 relaxation of a molecule in the DFT code, with the learned potential PET-MAD choosing the steps, 2 runs (2 to 6 atoms): 15 to 42 s each on 8 vCPUs (AMD EPYC, Intel Xeon).", "r²SCAN+rVV10 single point of a molecule in the DFT code, with a search for lower electronic states, 2 runs (2 to 6 atoms): 15 to 58 s each on 8 vCPUs (AMD EPYC, Intel Xeon).", "search for the step's paths with the learned potential PET-MAD and D3(BJ) (150 atoms): 4,089 s on 32 vCPUs (Intel Xeon).", "r²SCAN+rVV10 search for saddles and their ends in the DFT code, with the learned potential PET-MAD choosing the steps (150 atoms): 3,196 s on 16 vCPUs (AMD EPYC).", "anneals by molecular dynamics, and relaxations with a learned potential, and not DFT (144 atoms): 66 s on one shared H100.", "rev-vdW-DF2 single point, with a search for lower electronic states, 2 runs (144 to 148 atoms): 564 to 590 s each on 16 vCPUs (AMD EPYC).", "optB88-vdW single point, with a search for lower electronic states, 2 runs (144 to 148 atoms): 623 to 633 s each on 16 vCPUs (AMD EPYC).", "RPBE single point, with a search for lower electronic states, 2 runs (144 to 148 atoms): 441 to 553 s each on 16 vCPUs (AMD EPYC).", "rev-vdW-DF2 single point of a molecule in the DFT code, with a search for lower electronic states, 2 runs (2 to 6 atoms): 9 to 13 s each on 8 vCPUs (AMD EPYC).", "optB88-vdW single point of a molecule in the DFT code, with a search for lower electronic states, 2 runs (2 to 6 atoms): 10 to 13 s each on 8 vCPUs (AMD EPYC).", "RPBE single point of a molecule in the DFT code, with a search for lower electronic states, 2 runs (2 to 6 atoms): 5 to 7 s each on 8 vCPUs (AMD EPYC).", "rev-vdW-DF2 single points on 5 structures in the DFT code, with a search for lower electronic states (150 atoms): 9,783 s on 16 vCPUs (Intel Xeon).", "optB88-vdW single points on 5 structures in the DFT code, with a search for lower electronic states (150 atoms): 2,443 s on 16 vCPUs (AMD EPYC).", "RPBE single points on 5 structures in the DFT code, with a search for lower electronic states (150 atoms): 4,142 s on 16 vCPUs (AMD EPYC).", "r²SCAN+rVV10 force constants by finite differences in the DFT code, 6 runs (144 to 150 atoms): 265 to 6,380 s each on 16 vCPUs (AMD EPYC, Intel Xeon).", "r²SCAN+rVV10 force constants by finite differences in the DFT code, 2 runs (2 to 6 atoms): 29 to 235 s each on 8 vCPUs (AMD EPYC, Intel Xeon)."]}